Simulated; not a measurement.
{"formula": "C6H8F5NS", "space_group": "P-1", "property": "Bader charges", "method": {"name": "r²SCAN+rVV10, with Bader's analysis of the density", "program": "our DFT code", "known_error": "In our tests on over 100 crystals, our DFT code's and VASP's mean charges of an element differed by 0.01 e in the median, and by about 0.3 e at most, in perchlorates, where our DFT code's match a calculation with all the electrons."}, "notes": ["Sites are numbered by element in the order of the structure's list, and are given only where an element's atoms differ by 0.05 e or more.", "A Bader charge is not an oxidation state: in a salt it's usually smaller, and in an alloy it also counts how the atoms share the space.", "Our own script averages the atoms' charges, and gives any maximum of the density on a bond between two like atoms of a non-metal or metalloid to those atoms.", "The remaining notes are on the crystal's structure and ground state.", "In a crystal of molecules, the gap in r²SCAN+rVV10 was typically 35 to 45% narrower than by G₀W₀ in our tests."], "caution": "The crystal's structure or ground state is in some doubt; see the notes after the results.", "values": {"mean_charges_e": {"C": 0.17, "H": 0.16, "N": -1.38, "S": 2.44, "F": -0.67}, "charges_of_unlike_sites_e": {"C1": 0.01, "C2": 0.04, "C3": 0.49, "C4": 0.03, "C5": -0.03, "C6": 0.47, "H1": 0.15, "H2": 0.12, "H3": 0.08, "H4": 0.11, "H5": 0.06, "H6": 0.05, "H7": 0.56, "H8": 0.17}, "mean_basin_volumes_Å3": {"C": 10.2, "H": 5.5, "N": 14.2, "S": 8.9, "F": 15.1}}, "structure": {"cell": {"a": 7.09, "b": 7.74, "c": 8.794, "alpha": 62.31, "beta": 82.83, "gamma": 73.13}, "sites": [["C", "2i", 0.0398, 0.1216, 0.1764], ["C", "2i", 0.053, 0.9396, 0.3258], ["C", "2i", 0.0817, 0.169, 0.6448], ["C", "2i", 0.1136, 0.8117, 0.9395], ["C", "2i", 0.1859, 0.2389, 0.1445], ["C", "2i", 0.2448, 0.9255, 0.9052], ["H", "2i", 0.0795, 0.3104, 0.5321], ["H", "2i", 0.1701, 0.8816, 0.4182], ["H", "2i", 0.1435, 0.3283, 0.2158], ["H", "2i", 0.1304, 0.6729, 0.0581], ["H", "2i", 0.1937, 0.342, 1.0088], ["H", "2i", 0.3315, 0.1377, 0.1927], ["H", "2i", 0.328, 0.1813, 0.7406], ["H", "2i", 0.3637, 0.8834, -0.0077], ["N", "2i", 0.226, 0.0997, 0.7603], ["S", "2i", 0.4604, 0.5485, 0.6607], ["F", "2i", 0.21, 0.5659, 0.7021], ["F", "2i", 0.2871, 0.4786, 0.3497], ["F", "2i", 0.421, 0.7912, 0.6087], ["F", "2i", 0.4805, 0.4972, 0.8552], ["F", "2i", 0.5102, 0.2564, 0.756]], "relaxed_in": "r²SCAN+rVV10", "starting_structure": "a measured one from the Crystallography Open Database"}, "ground_state": {"method": "r²SCAN+rVV10", "program": "our DFT code", "energy_above_hull_meV_per_atom": 294, "magnetic_order": "none"}, "notes_on_the_results": {"notes": ["The remaining notes are on the crystal's structure and ground state.", "The crystal's relaxation moved far from the starting structure.", "Its volume ends 10% smaller and its cell's b ends 8% shorter than in the measured structure from which it began. The calculation leaves out thermal and zero-point expansion."]}, "run_times": {"this_property": ["Our DFT code, r²SCAN+rVV10 single point with Bader charges (42 atoms, 120 k-points): 35 s on 16 vCPUs (AMD EPYC)."]}}